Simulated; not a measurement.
{"formula": "Ba2Pd2In", "space_group": "C2/c", "property": "relaxed structure and formation energy", "method": {"name": "r²SCAN", "program": "dft", "known_error": "On alloys and other crystals with few anions or none in our tests, it missed measured formation enthalpies by 0.05 eV per atom and volumes by 1.5% on average. Its competing phases and elements may have used one too. Put on one zero, their energies agreed within 0.13 meV per atom in nine of ten, but about one magnetic run in fifty ended in another state."}, "notes": ["A learned potential took the relaxation's first steps, and DFT finished it. No distortion of lower symmetry was looked for, except any that an order of spins or orbitals brings, so the crystal may be unstable against one.", "The hull is built from a list of measured and predicted phases of these elements, in the same method. Most of those were relaxed by a learned potential and then loosely by DFT, which in a few left the potential's cell as it was.", "In our tests the cohesive energies of 22 transition metals missed by 0.4 eV per atom on average, and a compound carries its elements' errors in proportion.", "The states at the Fermi level are averaged over about 0.1 eV.", "The formation energy is relative to bcc Ba, fcc Pd (ferromagnetic in r²SCAN, unlike the real metal; the moments lower that metal by about 10 meV per Pd atom) and tetragonal In.", "Our list of phases has no other structure of this formula, so none was compared."], "structure": {"cell": {"a": 10.87, "b": 6.345, "c": 8.444, "beta": 103.81}, "sites": [["Ba", "8f", 0.1468, 0.1415, 0.1448], ["Pd", "8f", 0.1344, 0.3637, 0.5033], ["In", "4e", 0, 0.6246, 0.25]], "relaxed_in": "r²SCAN", "before_relaxation": {"source": "a calculated one, made by putting other elements into a structure from the Materials Project or the Crystallography Open Database and relaxing it with the learned potential PET-OMat", "space_group": "C2/c", "cell": {"a": 10.973, "b": 6.423, "c": 8.544, "beta": 103.17}, "sites": [["Ba", "8f", 0.1472, 0.1387, 0.1453], ["Pd", "8f", 0.1361, 0.3641, 0.5011], ["In", "4e", 0, 0.6211, 0.25]]}}, "values": {"formation_energy_eV_per_atom": -0.656, "energy_above_hull_meV_per_atom": 0, "cohesive_energy_eV_per_atom": 3.59, "band_gap_eV": 0.0, "states_at_fermi_level_per_eV_per_atom": 0.31, "unenhanced_sommerfeld_coefficient_mJ_per_K2_per_mol_of_atoms": 0.74, "density_g_per_cm3": 7.07, "volume_Å3_per_atom": 28.28, "magnetic_order": "none", "dimensions_of_bonding": 3, "is_polar": false, "nearest_neighbours_Å": {"Pd–In": 2.82, "Ba–Pd": 3.33}, "neighbours": {"Ba": "6 Pd at 3.33 to 3.43 Å, 4 In at 3.65 to 3.84 Å and 5 Ba at 3.94 to 4.04 Å", "Pd": "2 In at 2.82 Å, 2 Pd at 2.91 and 3.38 Å and 6 Ba at 3.33 to 3.43 Å", "In": "4 Pd at 2.82 Å and 8 Ba at 3.65 to 3.84 Å [icosahedron]"}, "lowest_mixture_of_other_formulas": [{"formula": "BaPdIn", "space_group": "C2/m", "share_of_atoms": 0.6, "formation_energy_eV_per_atom": -0.687, "structure_is_from": "Alexandria"}, {"formula": "BaPd", "space_group": "P6_3/mmc", "share_of_atoms": 0.4, "formation_energy_eV_per_atom": -0.589, "structure_is_from": "the Materials Project"}], "energy_above_that_mixture_meV_per_atom": -9}, "notes_on_the_results": {"notes": ["The relaxed crystal is itself among the listed phases, one built by analogy with a form of Sr₂Pd₂In.", "No lower state came from starting with parallel spins."]}, "run_times": {"relaxation_and_ground_state": ["The learned potential PET-MAD, first guess at the structure, which DFT may not use (10 atoms): 12 s on 4 vCPUs (AMD EPYC).", "r²SCAN single point, 2 runs (10 atoms): 16 s (147 k-points, light settings) and 22 s (30 k-points, spin-polarised) on 4 vCPUs (AMD EPYC).", "r²SCAN single point, 3 runs (10 atoms): from 12 s (147 k-points, spin-polarised, light settings) to 13 s (300 k-points) on 16 vCPUs (AMD EPYC), summing to 37 s.", "r²SCAN relaxation (10 atoms, 144 k-points, 5 steps): 16 s on 16 vCPUs (AMD EPYC).", "r²SCAN single point with band energies (10 atoms, 180 k-points, bands at 229 k-points): 18 s on 16 vCPUs (AMD EPYC).", "Together these used 22 vCPU-minutes."]}}